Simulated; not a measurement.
{"formula": "YMgInCl6", "space_group": "P-31c", "property": "Bader charges", "method": {"name": "r²SCAN+rVV10, with Bader's analysis of the density", "program": "our DFT code", "known_error": "In our tests on over 100 crystals, our DFT code's and VASP's mean charges of an element differed by 0.01 e in the median, and by about 0.3 e at most, in perchlorates, where our DFT code's match a calculation with all the electrons."}, "notes": ["A Bader charge is not an oxidation state: in a salt it's usually smaller, and in an alloy it also counts how the atoms share the space.", "Our own script averages the atoms' charges, and gives any maximum of the density on a bond between two like atoms of a non-metal or metalloid to those atoms.", "The remaining notes are on the crystal's structure and ground state.", "The gap of a halide in r²SCAN+rVV10 is typically 25 to 35% too narrow, by our tests."], "structure": {"cell": {"a": 6.715, "c": 13.362}, "sites": [["Y", "2c", "1/3", "2/3", 0.25], ["Mg", "2d", "2/3", "1/3", 0.25], ["In", "2b", 0, 0, 0], ["Cl", "12i", 0.0146, 0.3818, 0.64]], "relaxed_in": "r²SCAN+rVV10", "starting_structure": "a calculated one from the Alexandria database"}, "values": {"mean_charges_e": {"Y": 2.18, "Mg": 1.74, "In": 0.85, "Cl": -0.8}, "mean_basin_volumes_Å3": {"Y": 14.0, "Mg": 5.5, "In": 31.3, "Cl": 34.0}}, "ground_state": {"method": "r²SCAN+rVV10", "program": "our DFT code", "energy_above_hull_meV_per_atom": 34, "magnetic_order": "none"}, "notes_on_the_results": {"notes": ["The basins leave out 2% of the cell, where the density is under 0.001 electrons per bohr³."]}, "run_times": {"this_property": ["Our DFT code, r²SCAN+rVV10 single point with Bader charges (18 atoms, 75 k-points): 28 s on 4 vCPUs (AMD EPYC)."]}}